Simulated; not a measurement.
{"formula": "NbVMo14", "space_group": "Cmmm", "property": "electric field gradients and quadrupole couplings", "method": {"name": "r²SCAN", "program": "dft", "known_error": "In our tests on 74 crystals, 83 quadrupole couplings of various elements lay typically 10% from the measured ones, and within 25% four times in five, though small ones can be far off."}, "notes": ["The gradients are for atoms at rest. Vzz is the tensor's principal value of largest size. A coupling is the size of eQVzz/h, for the isotope's tabulated quadrupole moment Q (Stone, IAEA, INDC(NDS)-0833, 2021). A site's number counts its element's sites in the structure's order."], "caution": "Some of these results are doubtful; see the notes after them.", "structure": {"cell": {"a": 6.295, "b": 8.911, "c": 8.906}, "sites": [["Nb", "2a", 0, 0, 0], ["V", "2b", 0.5, 0, 0], ["Mo", "2c", 0.5, 0, 0.5], ["Mo", "2d", 0, 0, 0.5], ["Mo", "4e", 0.25, 0.25, 0], ["Mo", "4f", 0.25, 0.25, 0.5], ["Mo", "8n", 0, 0.2511, 0.2495], ["Mo", "8o", 0.2523, 0, 0.251]], "relaxed_in": "r²SCAN", "starting_structure": "a calculated one from the Alexandria database"}, "values": {"sites": {"Nb": {"Vzz_1e21_V_per_m2": 0.45, "asymmetry": 0.01, "Vzz_axis": "along c", "isotope": "93Nb", "quadrupole_coupling_size_MHz": 3.45, "highest_NQR_line_MHz": 0.574}, "V": {"Vzz_1e21_V_per_m2": -0.66, "asymmetry": 0.31, "isotope": "51V", "quadrupole_coupling_size_MHz": 0.833, "highest_NQR_line_MHz": 0.177}, "Mo1": {"Vzz_1e21_V_per_m2": 0.38, "asymmetry": 0.98, "isotope": "95Mo", "quadrupole_coupling_size_MHz": 0.204, "highest_NQR_line_MHz": 0.054}, "Mo2": {"Vzz_1e21_V_per_m2": null}, "Mo3": {"Vzz_1e21_V_per_m2": 1.78, "asymmetry": 0.1, "isotope": "95Mo", "quadrupole_coupling_size_MHz": 0.946, "highest_NQR_line_MHz": 0.283}, "Mo4": {"Vzz_1e21_V_per_m2": -0.35, "asymmetry": 0.16, "isotope": "95Mo", "quadrupole_coupling_size_MHz": 0.184, "highest_NQR_line_MHz": 0.055}, "Mo5": {"Vzz_1e21_V_per_m2": -0.57, "asymmetry": 0.22, "isotope": "95Mo", "quadrupole_coupling_size_MHz": 0.302, "highest_NQR_line_MHz": 0.09}, "Mo6": {"Vzz_1e21_V_per_m2": 0.91, "asymmetry": 0.27, "isotope": "95Mo", "quadrupole_coupling_size_MHz": 0.486, "highest_NQR_line_MHz": 0.144}}}, "ground_state": {"method": "r²SCAN", "program": "dft", "energy_above_hull_meV_per_atom": 5, "magnetic_order": "none"}, "notes_on_the_results": {"notes": ["In 10²¹ V/m², Vzz comes out as +0.08 (asymmetry 0.77) at Mo2. That isn't given as a value, since it changes much with the k-points.", "At Nb, a coarser mesh of k-points changes the gradient by 13%.", "By Löwdin's projections, Nb's d orbitals hold 4.32 electrons, and dxy + dx²−y² − (dxz + dyz)/2 − dz² is +0.01, with z along the axis of Vzz. These counts move charge from anions to cations, so they compare only between sites with like neighbours, and to about 0.03 electron. A positive imbalance makes Vzz more positive, but uneven p orbitals, which aren't counted, often outweigh it.", "At V, Mo1, Mo3, Mo4, Mo5 and Mo6, a coarser mesh of k-points may change the gradient by up to a quarter, or by 0.04 × 10²¹ V/m² where it is small.", "Where the asymmetry is near 1, Vzz's sign and axis say little."]}, "run_times": {"this_property": ["r²SCAN single point with electric field gradients, 2 runs (16 atoms): 12 s (360 k-points) and 24 s (800 k-points) on 16 vCPUs (AMD EPYC).", "r²SCAN single point (16 atoms, 864 k-points): 44 s on 16 vCPUs (AMD EPYC).", "Together these used 21 vCPU-minutes."]}}